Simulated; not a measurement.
{"formula": "CaTaO2N", "space_group": "Pmc2_1", "property": "relaxed structure and ground state", "method": {"name": "HSEsol", "program": "dft", "in_general": "The crystal is relaxed with density functional theory in a plane-wave PAW code, using HSEsol, a hybrid of PBEsol with a quarter of exact exchange at short range, with spin. DFT starts from a learned potential's guess (PET-MAD or PET-OMat) where that lies near the starting structure, and from the starting structure too where the guess goes far. A few collinear magnetic orders are tried wherever a moment survives, and the relaxation keeps the starting symmetry unless such an order lowers it. All this is at 0 K, for perfectly ordered crystals, without zero-point energy, spin–orbit coupling, a Hubbard U or long-range dispersion forces. Here r²SCAN relaxes each crystal first and searches its magnetic orders. HSEsol then relaxes it again on a coarser k-mesh, and its energy is corrected to the usual mesh by the change that r²SCAN shows between the two. In HSE06, where we tested it, that leaves an error of about 2 meV per atom in an insulator, and up to 20 in a metal. Where both functionals give a crystal no moments and a gap of over 0.15 eV, and r²SCAN shows that the coarser mesh displaces its structure, that is corrected in the same way.", "caveats": ["HSEsol keeps HSE06's screening length, which HSE06's authors chose partly by its agreement with 13 solids' measured band gaps, and this crystal may have been among them.", "The real crystal has O and N mixed. This is an ordered model of it."]}, "values": {"volume_Å3_per_atom": 11.99, "density_g_per_cm3": 7.4, "formation_energy_eV_per_atom": -2.581, "band_gap_eV": 2.6, "least_direct_gap_eV": 2.66, "magnetic_order": "none"}, "structure": {"cell": {"a": 7.73, "b": 5.517, "c": 5.621}, "sites": [["Ca", "2a", 0, 0.2374, 0], ["Ca", "2b", 0.5, 0.2582, 0.0812], ["Ta", "4c", 0.2543, 0.2633, 0.5454], ["O", "2a", 0, 0.3277, 0.5472], ["O", "2b", 0.5, 0.152, 0.5015], ["O", "4c", 0.2033, 0.0387, 0.235], ["N", "4c", 0.2953, 0.4645, 0.8144]], "relaxed_in": "HSEsol", "starting_structure": "a calculated one from the Materials Project", "before_relaxation": {"space_group": "Pmc2_1", "cell": {"a": 7.858, "b": 5.597, "c": 5.715}, "sites": [["Ca", "2a", 0, 0.2321, 0], ["Ca", "2b", 0.5, 0.2577, 0.0868], ["Ta", "4c", 0.2541, 0.2654, 0.5494], ["O", "2a", 0, 0.332, 0.5555], ["O", "2b", 0.5, 0.1533, 0.5084], ["O", "4c", 0.202, 0.0376, 0.2414], ["N", "4c", 0.296, 0.4643, 0.8212]]}}, "notes_on_the_results": {"notes": ["Relaxed CaTaO₂N: space group Pmc2_1, 20 atoms in the primitive cell, 11.99 Å³ per atom, 7.40 g/cm³", "Neighbours: Ca1 has 8 O (6 at 2.33 to 2.65 and 2 at 3.12 to 3.13 Å) and 2 N at 2.80 Å [2 more N at 3.32 Å]. Ca2 has 4 O (1 at 2.31, 1 at 2.43 and 2 at 2.73 Å) and 4 N (2 at 2.46 and 2 at 2.56 Å) [2 more O at 3.29 to 3.31 Å]. Ta has 2 N at 1.90 and 2.01 Å and 4 O at 2.00 to 2.18 Å [TaN₂O₄ octahedron, angles 84 to 97°]. O1 has 2 Ta at 2.00 Å (160° apart) and 4 Ca (2 at 2.41 to 2.59 and 2 at 3.12 to 3.13 Å). O2 has 2 Ta at 2.01 Å (142° apart) and 2 Ca at 2.31 and 2.43 Å. O3 has 2 Ta at 2.02 and 2.18 Å and 3 Ca (1 at 2.33, 1 at 2.65 and 1 at 2.73 Å). N has 2 Ta at 1.90 and 2.01 Å (157° apart) and 3 Ca (1 at 2.46, 1 at 2.56 and 1 at 2.80 Å). The shortest Ca–Ta distance is 3.23 Å, Ta–Ta 3.80 Å and Ca–Ca 3.84 Å.", "Formation energy: −2.581 eV per atom, from fcc Ca (space group Fm-3m), bcc Ta (space group Im-3m), O₂ molecules and N₂ molecules.", "Magnetism: no moments.", "r²SCAN had relaxed the crystal to 12.27 Å³ per atom.", "Band gap (HSEsol): 2.60 eV, indirect, from the zone-boundary point k = (0.5, 0, 0) to Γ. The least direct gap is 2.66 eV, at Γ. On this structure r²SCAN's gap is 1.99 eV, and its least direct gap is 2.04 eV. Here k is in the reciprocal axes of the conventional cell."]}, "run_times": {"this_calculation": ["The learned potential PET-MAD, first guess at the structure, which DFT may not use (20 atoms): 10 s on 4 vCPUs (AMD EPYC).", "r²SCAN single point, 4 runs (20 atoms): from 8 s (24 k-points) to 37 s (36 k-points, spin-polarised) on 4 vCPUs (AMD EPYC), summing to 1.7 min.", "r²SCAN relaxation (20 atoms, 36 k-points, 7 steps): 21 s on 4 vCPUs (AMD EPYC).", "HSEsol relaxation (20 atoms, 24 k-points, 8 steps): 5.2 min on 16 vCPUs (AMD EPYC).", "r²SCAN single point with band energies (20 atoms, 36 k-points, bands at 71 k-points): 11 s on 16 vCPUs (AMD EPYC).", "r²SCAN single point with band energies, 2 runs (20 atoms, 36 k-points): 10 s (bands at 6 k-points) and 18 s (bands at 33 k-points) on 4 vCPUs (AMD EPYC).", "HSEsol single point with band energies (20 atoms, 32 k-points, bands at 1 k-point): 51 s on 16 vCPUs (AMD EPYC).", "Together these used 1.8 vCPU-hours."]}}